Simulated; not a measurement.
{"formula": "Ga4SnS7", "space_group": "Pc", "property": "the band gap in LAK, TASK, mTASK or HLE17, semilocal stand-ins for a hybrid", "method": {"name": "a meta-GGA made for gaps, starting from the crystal as relaxed in r²SCAN", "program": "VASP 6.6.1", "settings": {"functional": "LAK"}, "run_in": "LAK", "in_general": "Each meta-GGA is self-consistent on the ground state's structure and magnetic order, without spin–orbit coupling. Against measured gaps, our mean signed errors for s–p semiconductors and for insulators over 4.5 eV were: TASK +0.1 and −0.5 eV, mTASK +0.4 and +0.5, LAK −0.2 and −2.4, HLE17 −0.3 and −1.7, and r²SCAN −0.6 and −2.5. All were low for oxides with empty d shells, and TASK averaged −0.7 in oxides and fluorides. VASP gives the levels, and our own scripts find the band edges. Any check in GPAW calls Libxc through a wrapper of our own for LAK and HLE17, and makes some of its PAW files afresh."}, "structure": {"cell": {"a": 7.31, "b": 6.42, "c": 12.515, "beta": 106.36}, "sites": [["Ga", "2a", 0, 0.0605, 0], ["Ga", "2a", 0.2491, 0.4251, 0.508], ["Ga", "2a", 0.3703, 0.2469, 0.2424], ["Ga", "2a", 0.5044, 0.0726, 0.0022], ["Sn", "2a", 0.8489, 0.3677, 0.1984], ["S", "2a", 0.0916, 0.0642, 0.1915], ["S", "2a", 0.2163, 0.2435, 0.9294], ["S", "2a", 0.3629, 0.4198, 0.6924], ["S", "2a", 0.4771, 0.2628, 0.4367], ["S", "2a", 0.6029, 0.0608, 0.1935], ["S", "2a", 0.7325, 0.2586, 0.9565], ["S", "2a", 0.9626, 0.2702, 0.4358]], "relaxed_in": "r²SCAN", "starting_structure": "a measured one from the Crystallography Open Database"}, "values": {"band_gap_in_LAK_in_eV": 2.97, "excess_of_the_least_direct_gap_over_the_band_gap_in_LAK_in_eV": 0.23}, "notes_on_the_results": {"notes": ["Band gap in LAK, by VASP, on the structure that r²SCAN gave: 2.97 eV, indirect, from the zone-boundary point k = (0.5, 0, 0) to Γ. The least direct gap is 3.20 eV, at Γ. Here k is in the reciprocal axes of the conventional cell.", "Band gap in r²SCAN itself, by our DFT code in the ground state: 2.70 eV, indirect, from the zone-boundary point k = (0.5, 0, 0) to Γ."]}, "run_times": {"this_calculation": ["VASP, LAK ground state and band-edge search (24 atoms, 24 k-points): 27 min on 16 vCPUs (AMD EPYC)."]}}